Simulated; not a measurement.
{"formula": "CaH2", "space_group": "Pnma", "property": "point defect", "of": {"defect": "Gd on Ca's site"}, "method": {"name": "HSE06 supercell at one k-point, with the atoms held where r²SCAN left them after a search in PBEsol, and corrected for its size, with the 4f electrons of Gd held in the core, as many as Gd³⁺ has", "program": "VASP 6.6.1, with our DFT code for the band gap and the permittivities, and pydefect 0.10.1 for the correction", "known_error": "This sort of defect wasn't checked systematically, but donors' levels deeper than 0.1 eV were 0.3 eV from measured ones on average, and anion vacancies' 0.5 eV; any level at which the 4f shell of Gd gains or loses an electron is missing, and so is any charge that needs one."}, "notes": ["Charges from +1 to −1 were calculated, in a supercell of 72 atoms whose images lie 9.6 Å apart. There, at one mean-value k-point, away from Γ, VASP relaxed ten defect structures with PBEsol, and then, with r²SCAN, the best at each charge that the defect held. A relaxation stops, often at its first step in the second functional, once it is predicted to gain under 4 meV more in the first or 8 meV in the second, and that gain is counted. One that runs out of steps may have up to 50 meV left. The size correction (after Kumagai and Oba) uses a static permittivity of 10.5 to 11.1 by axis.", "Only the nearest neighbours are listed, so longer bonds may be left out.", "The remaining notes are on the crystal's structure and ground state.", "The gap in r²SCAN is typically 20 to 30% too narrow, by our tests."], "caution": "Some of these results are doubtful; see the notes after them.", "structure": {"cell": {"a": 5.888, "b": 3.555, "c": 6.759}, "sites": [["Ca", "4c", 0.2392, 0.25, 0.1111], ["H", "4c", 0.3557, 0.25, 0.4278], ["H", "4c", 0.4737, 0.25, 0.8238]], "relaxed_in": "r²SCAN", "starting_structure": "a measured one from the Crystallography Open Database"}, "values": {"host_band_gap_eV": 4.05, "stable_charges": [1, 0], "transition_levels": [{"charges": "+1/0", "above_valence_band_eV": null, "below_conduction_band_eV": null}]}, "ground_state": {"method": "r²SCAN", "program": "our DFT code", "energy_above_hull_meV_per_atom": 0, "magnetic_order": "none"}, "notes_on_the_results": {"notes": ["VASP then ran HSE06 on three of the defect's structures and on the perfect cell, with the atoms held. Those are the states that were stable in r²SCAN or might become so, and the hybrid hasn't tested any other charge. The valence-band top is the perfect cell's highest level, moved by r²SCAN's step from its k-point to the true top, and the gap of 4.1 eV is HSE06's by our DFT code.", "A carrier is widely spread in the hybrid. In so small a cell its exchange with itself and the size correction then make its level too deep, so that isn't settled.", "A charge of −1 isn't counted, since its last carriers are probably the band's own, which only so small a cell holds near the defect.", "As the Fermi level rises through the gap, the defect's charge seems to go from +1 to 0, then −1. (+1/0) isn't settled, and came out 3.66 eV above the valence-band top and 0.39 eV below the conduction-band bottom. (0/−1) isn't settled, and came out 4.02 eV above the valence-band top and 0.04 eV below the conduction-band bottom.", "Counting from the valence-band top, the study from r²SCAN's energies, in the same gap, has (+1/0) at 3.78 eV.", "At a charge of +1, it has 9 H at 2.16 to 2.39 Å, where Ca had 9 H at 2.24 to 2.61 Å. At a charge of 0, with one unpaired electron, it has 9 H at 2.18 to 2.42 Å, where Ca had 9 H at 2.24 to 2.61 Å. At a charge of −1, it has 9 H at 2.17 to 2.50 Å, where Ca had 9 H at 2.24 to 2.61 Å.", "At a charge of 0 and −1 a carrier has a wide orbital, which in so small a cell gains up to 0.15 eV too much by exchange with itself, so it may be bound that much less.", "The 4f electrons of Gd are held in the core, so any band edge, level or trapping that they would bring is left out. At a charge of −1 the extra electrons spread widely from each of the search's usual starting structures that settled in PBEsol, whose conduction band lies too low. So four distorted starting structures were relaxed again at a k-point where that band lies 0.34 eV higher. None gave a settled structure with those electrons localised in the gap. A DX centre isn't ruled out.", "HSE06 often makes so wide a gap too narrow, by a few tenths of an eV or, in the widest, by over 2 eV, so levels may lie further from one edge or both than is given, and one just inside the true gap may be missed.", "The remaining notes are on the crystal's structure and ground state.", "Only estimates put some other structures of this formula higher, so one may still be lower. They rest partly on a stored DFT result in VASP's r²SCAN, shifted by a fit to the scale of our DFT code's r²SCAN, and partly on a structure that a learned potential relaxed, and DFT didn't."]}, "run_times": {"this_property": ["Our DFT code, r²SCAN single point (12 atoms, 60 k-points): 5 s on 4 vCPUs (AMD EPYC).", "Our DFT code, HSE06 single point with band energies (12 atoms, 54 k-points, bands at 5 k-points): 27 s on 16 vCPUs (AMD EPYC).", "Our DFT code, r²SCAN single point with band energies (12 atoms, 160 k-points, bands at 4 k-points): 8 s on 4 vCPUs (AMD EPYC).", "Our DFT code, r²SCAN DFPT Γ-point phonons, permittivity and Born charges with their ground state (12 atoms, 60 k-points, further k-points of its own for the field's response): 12 s on 16 vCPUs (AMD EPYC).", "pydefect, finite-size charge corrections, 12 runs: 2 to 4 s each on 4 vCPUs (AMD EPYC), summing to 35 s.", "Its runs, timed or not, include those on the perfect crystal, and the semilocal search for the defect's structures."]}}